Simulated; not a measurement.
{"formula": "Fe2(SO4)3", "space_group": "R-3", "property": "relaxed structure and formation energy", "method": {"name": "r²SCAN+U (U = 2.5 eV on Fe)", "program": "dft", "known_error": "On oxides and halides with a U in our tests, it missed measured formation enthalpies by 0.03 eV per atom and volumes by 1% on average. Its competing phases and elements may have used any of our builds. Put on one zero, their energies agreed within 0.13 meV per atom in nine of ten, but about one magnetic run in fifty ended in another state."}, "notes": ["A learned potential took the relaxation's first steps, and DFT finished it. No distortion of lower symmetry was looked for, except any that an order of spins or orbitals brings, so the crystal may be unstable against one.", "The hull is built from a list of measured and predicted phases of these elements, in the same method. Most of those were relaxed by a learned potential and then loosely by DFT, which in a few left the potential's cell as it was.", "The energies of the metals with a U, and of O₂, F₂ and Cl₂, each have a shift that is fitted to measured formation enthalpies.", "A label such as Fe1 counts that element's sites, in the structure's order.", "The formation energy is relative to Fe's fitted energy, orthorhombic S₈ and O₂'s fitted energy.", "Our list of phases has no other structure of this formula, so none was compared.", "In our tests on oxides, the gap in r²SCAN with a U missed measured ones by 0.5 eV on average, and was about as often too wide as too narrow.", "r²SCAN+U can choose the wrong magnetic order, or give one to a crystal that really has none."], "values": {"formation_energy_eV_per_atom": -1.604, "energy_above_hull_meV_per_atom": 0, "band_gap_eV": 2.58, "gap_is_direct": false, "least_direct_gap_eV": 2.59, "density_g_per_cm3": 3.02, "volume_Å3_per_atom": 12.94, "magnetic_order": "ferrimagnetic", "kind_of_order_is_decided_in_this_method": true, "net_moment_μB_per_formula_unit": 0.0, "dimensions_of_bonding": 3, "is_polar": false, "nearest_neighbours_Å": {"S–O": 1.47, "Fe–O": 1.99}, "neighbours": {"Fe1 and Fe2": "6 O at 1.99 to 2.01 Å [FeO₆ octahedron, angles 84 to 97°]", "S": "4 O (3 at 1.47 and 1 at 1.48 Å)", "O1, O2, O3 and O4": "1 S at 1.47 to 1.48 Å and 1 Fe at 1.99 to 2.01 Å (S–O–Fe 138 to 153°)"}, "lowest_mixture_of_other_formulas": [{"formula": "FeSO4", "space_group": "Cmcm", "share_of_atoms": 0.706, "formation_energy_eV_per_atom": -1.642, "structure_is_from": "the Materials Project"}, {"formula": "SO3", "space_group": "P2_1/c", "share_of_atoms": 0.235, "formation_energy_eV_per_atom": -1.228, "structure_is_from": "the Materials Project"}, {"formula": "O2", "share_of_atoms": 0.059}], "energy_above_that_mixture_meV_per_atom": -156}, "measured": ["Measured at an unlisted temperature: a = 8.236 Å and c = 22.179 Å (Christidis and Rentzeperis, Zeitschrift für Kristallographie 144, 341, 1976; COD 9008258). The relaxed volume is 1.3% larger. In the measured cell, the relaxed fractional coordinates put every atom within 0.04 Å of its measured place.", "Measured: density 3.097 g/cm³.", "Measured: density 3.1 g/cm³ (rhombohedral, 298 K).", "Measured: formation enthalpy -2583 kJ/mol (298.15 K).", "Measured: formation enthalpy -2583 kJ/mol, or -1.5748 eV/atom (298.15 K).", "Measured: volume 12.77 Å³/atom (diffraction)."], "structure": {"cell": {"a": 8.248, "c": 22.404}, "sites": [["Fe", "6c", 0, 0, 0.1443], ["Fe", "6c", 0, 0, 0.3498], ["S", "18f", 0.0027, 0.2904, 0.7493], ["O", "18f", 0.0113, 0.8051, 0.1939], ["O", "18f", 0.0335, 0.2069, 0.0899], ["O", "18f", 0.083, 0.2258, 0.7023], ["O", "18f", 0.0829, 0.2294, 0.3995]], "relaxed_in": "r²SCAN+U (U = 2.5 eV on Fe)", "before_relaxation": {"source": "a measured one from the Crystallography Open Database", "space_group": "R-3", "cell": {"a": 8.236, "c": 22.179}, "sites": [["Fe", "6c", 0, 0, 0.1441], ["Fe", "6c", 0, 0, 0.3507], ["S", "18f", 0.0023, 0.2904, 0.7493], ["O", "18f", 0.0105, 0.8057, 0.1938], ["O", "18f", 0.0301, 0.2045, 0.0898], ["O", "18f", 0.0784, 0.224, 0.7016], ["O", "18f", 0.0806, 0.2274, 0.4008]]}}, "notes_on_the_results": {"notes": ["Through its 6 O, each Fe shares corners with 6 S. Through its 4 O, S shares corners with 4 Fe.", "The relaxed crystal is itself among the listed phases, one from the Materials Project, and the Materials Project or the COD lists a sample in its space group.", "Its opposed Fe moments are equal, as in an antiferromagnet, and it counts as ferrimagnetic only because no symmetry relates their sites.", "Occupations of the d shells' natural orbitals, out of 1 for each spin, with U = 2.5 eV on Fe: Fe1, majority 0.99 × 5 and minority 0.20 × 2, 0.10 × 2, 0.09; Fe2, majority 0.99 × 5 and minority 0.21 × 2, 0.10, 0.08 × 2.", "The band gap is indirect, from a point near k = (0.34, −0.1, 0.77) to the zone-boundary point k = (0, 0.5, 1). Both edges of the gap belong to the spin of the negative moments. The least direct gap within one spin lies at the zone-boundary point k = (0, 0.5, 1). Here k is in the reciprocal axes of the conventional cell."]}, "run_times": {"relaxation_and_ground_state": ["The learned potential PET-OMat, first guess at the structure, which DFT may not use (34 atoms): 10 s on 4 vCPUs (Intel Xeon).", "r²SCAN+U single point, 15 runs (spin-polarised): from 5 s (34 atoms, 25 k-points, light settings) to 33 s (34 atoms, 98 k-points) on 16 vCPUs, summing to 4.0 min.", "r²SCAN+U single point, 8 runs: from 12 s (34 atoms, 25 k-points, light settings) to 94 s (68 atoms, 16 k-points, spin-polarised, light settings) on 4 vCPUs, summing to 4.7 min.", "r²SCAN+U single point, 2 runs (34 atoms, 98 k-points, spin-polarised): 3 s each on one H100 GPU.", "r²SCAN+U relaxation (34 atoms, 25 k-points, spin-polarised, 6 steps): 16 s on 16 vCPUs (Intel Xeon).", "r²SCAN+U single point with band energies (34 atoms, 98 k-points, bands at 47 k-points, spin-polarised): 89 s on 4 vCPUs (Intel Xeon 6975P-C).", "r²SCAN+U single point with band energies, 2 runs (34 atoms, 98 k-points, spin-polarised): 25 s (bands at 50 k-points) and 27 s (bands at 15 k-points) on 16 vCPUs.", "Together these used 1.8 vCPU-hours and 6 s of an H100."]}}